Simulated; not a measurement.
{"formula": "Ca3AgAl3", "space_group": "C2/m", "property": "plasma frequency and Fermi velocity", "method": {"name": "r²SCAN", "program": "The DFT code and BoltzTraP2 26.3.1", "known_error": "In our tests on 28 metals, its plasma frequencies missed the measured ones by 13% in the median and were mostly too high, most of all in the magnets Fe and FeSn, at 1.7 and 2.6 times the measured."}, "notes": ["BoltzTraP2 interpolated the bands from 3322 irreducible k-points. The sums over the Fermi surface are at 300 K, without spin–orbit coupling. The plasma frequency is Drude's, unscreened. All electrons are taken to have one mean free path λ, which isn't calculated. Correlations that make electrons heavier are left out."], "structure": {"cell": {"a": 11.038, "b": 4.646, "c": 15.105, "beta": 110.68}, "sites": [["Ca", "4i", 0.0303, 0, 0.3811], ["Ca", "4i", 0.1048, 0, 0.9228], ["Ca", "4i", 0.2496, 0, 0.2298], ["Ag", "4i", 0.2527, 0, 0.5995], ["Al", "4i", 0.3652, 0, 0.461], ["Al", "4i", 0.3999, 0, 0.9214], ["Al", "4i", 0.4495, 0, 0.7641]], "relaxed_in": "r²SCAN", "starting_structure": "a calculated one from the Alexandria database"}, "values": {"plasma_frequency_eV": 3.15, "rms_fermi_velocity_1e5_m_per_s": 3.9, "resistivity_times_mean_free_path_1e-16_ohm_m2": 20.8, "lowest_plasma_frequency_eV": 2.47, "highest_plasma_frequency_eV": 3.73, "resistivity_times_mean_free_path_along_best_axis_1e-16_ohm_m2": 15.8, "resistivity_times_mean_free_path_along_worst_axis_1e-16_ohm_m2": 29.8}, "ground_state": {"method": "r²SCAN", "program": "dft", "energy_above_hull_meV_per_atom": 63, "magnetic_order": "none"}, "notes_on_the_results": {"notes": ["The plasma frequency is 3.73 eV along b, 3.11 along [101] and 2.47 at 19° from [10−1], with a root mean square of 3.15. On their own k-mesh, these sums have 0.65 states per eV and atom at the Fermi level.", "The resistivity times λ is 15.8 × 10⁻¹⁶ Ω m² along b, 21.0 along [101] and 29.8 at 19° from [10−1], with a harmonic mean of 20.8."]}, "run_times": {"this_property": ["r²SCAN single point with band energies, 11 runs (14 atoms, 144 k-points): from 12 s (bands at 64 k-points) to 61 s (bands at 195 k-points) on 16 vCPUs, summing to 7.3 min.", "BoltzTraP2, band interpolation and Boltzmann transport, 4 runs (14 atoms, 10 bands): from 3 s (64 irreducible k-points) to 8 s (1,178 irreducible k-points) on 4 vCPUs (AMD EPYC), summing to 18 s.", "BoltzTraP2, band interpolation and Boltzmann transport (14 atoms, 10 bands, 3,322 irreducible k-points): 30 s on 32 vCPUs (Intel Xeon).", "Together these used 2.2 vCPU-hours."]}}